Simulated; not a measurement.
{"material": "amorphous SiO₂/largely crystalline HfO₂ with an oxide layer of 75% In and 25% Ca", "family": "dipole layers between amorphous silica and largely crystalline hafnia", "design": {"dopant": "Ca", "codopant": "In", "share": 75}, "added_cations_1e14_per_cm2": {"Ca": 1.81, "In": 5.44}, "method": "Learned potentials made this structure. NEP89 quenched the two films, and PET-MAD relaxed them, and then, with every mass set to 25 u, melted the middle of the stack at 5000 K, held it at 3200 K for 4.5 ps, cooled it to 1400 K in 9 ps and then to 100 K, and relaxed it. r²SCAN at 500 eV (PAW, Γ point, dipole correction) then relaxed it for up to 12 steps, towards 0.12 eV/Å. Atoms tagged 0 stayed where the potentials put them, and those tagged 2 moved as one body. The undoped stacks' and crystalline oxides' values were calculated beforehand in the DFT code, with the same PAW files. A threshold shift is the vacuum step of a blank, which is the same stack with a layer of HfO₂, less this stack's.", "check_against_measurements": "This method missed its check: for six elements, differences between mean shifts were 0.32 V off, where 0.25 was allowed and predicting no change gives 0.44. That supports a large change's direction, and not its size. The other quantities are unchecked. No measured shift was compared for Ca. No measured shift was compared for In.", "limits": "There is no silicon channel, gate metal or fixed charge, and the layer was put at the interface by hand. The potentials have no explicit long-range electrostatics. PET-MAD's energies favour large dipoles more than r²SCAN's do, so it probably exaggerates differences between layers. The slab's free faces can set its gap. The melt's height is fixed by an assumed volume for each oxide, which the added thickness mostly repeats.", "note": "This is one small glass. Its step scatters from glass to glass by 0.6 to 1.2 V, depending on the layer, so only the mean of many is a prediction. A state's shares are as the DFT code divides it among the atoms, and another division would give other shares.", "zero_of_the_shifts": "The blank only adds HfO₂ to HfO₂, which should shift nothing, yet its vacuum step lies 0.26 ± 0.05 V from that of the stack with no layer, for an unknown cause. So the zero of these shifts is unsure by about that much, and those from the blank were mostly more negative than the measured ones.", "threshold_shift_of_all_cells_V": {"mean": -0.485, "standard_error": 0.079, "cells": 127, "mean_from_the_stack_with_no_layer": -0.219}, "r2SCAN": {"vacuum_step_hafnia_less_silica_eV": -1.637, "slab_gap_eV": 2.873, "highest_filled_state_shares": {"O": 0.95, "Si": 0.04, "Hf": 0.0, "Ca": 0.0, "In": 0.02}, "lowest_empty_state_shares": {"O": 0.56, "Si": 0.04, "Hf": 0.04, "Ca": 0.02, "In": 0.34}, "threshold_shift_V": 0.019, "largest_force_left_eV_per_angstrom": 0.058, "dopants": {"Ca": {"effective_coordination_number": 4.21, "oxygen_bond_angstrom": 2.33, "share_of_its_oxygens_on_Si": 0.4, "share_of_its_oxygens_on_Hf": 0.7}, "In": {"effective_coordination_number": 4.49, "oxygen_bond_angstrom": 2.086, "share_of_its_oxygens_on_Si": 0.7, "share_of_its_oxygens_on_Hf": 0.3}}, "Si_O_Si_bridges": 40, "oxygens_on_one_Si": 16, "O_O_bonds": 0}, "structure_from_the_learned_potentials": {"cell_angstrom": [10.5, 10.5, 29.0], "elements": "O O O O Si O Si O O O O O Si O O Si Si Si O Si Si O O O Si O Si O O Si O O O Si O O O O O Si Si O O Si O O O O O Si Si O O O O O O Si Si O Si O O O Si Si O O Si O O Si O O Hf Hf O O O O O O O O O Hf Hf O Hf O Hf Hf Hf Hf O O Hf O Hf O O O O O O O O Hf Hf O Hf Hf Hf O O O Hf O O O O O O Hf O Hf O O O O O O Hf Hf O O O Hf O O O O Hf Hf Ca O O O In In In In In O O In O O O O Ca O O", "tags": "1011000011011110101110010000111011011111000100010111010000001110010100101121121211222112121112222122121112122222112222212112111112122121111222121111111111111111111", "positions_angstrom": [[4.033, 8.917, 9.996], [8.443, 6.073, 7.956], [7.809, 9.356, 14.077], [5.498, 7.164, 10.362], [9.724, 2.888, 8.438], [2.887, 0.908, 8.142], [4.263, 3.494, 7.11], [10.034, 6.24, 5.946], [0.971, 9.311, 10.123], [2.589, 0.065, 18.03], [4.219, 4.968, 6.443], [9.555, 8.226, 12.507], [4.18, 2.874, 10.283], [5.459, 3.722, 10.858], [2.052, 8.703, 12.562], [7.697, 0.242, 5.967], [1.706, 2.627, 12.088], [8.454, 5.959, 6.323], [7.921, 2.889, 11.871], [4.46, 10.343, 16.008], [6.901, 4.099, 11.494], [3.634, 6.554, 8.305], [2.22, 6.694, 6.14], [3.105, 6.628, 13.526], [1.938, 1.7, 7.056], [7.77, 4.581, 5.733], [6.352, 8.117, 6.227], [4.83, 7.526, 6.082], [9.645, 6.608, 10.354], [9.287, 2.123, 11.338], [9.347, 0.666, 11.997], [3.028, 2.708, 6.354], [8.915, 8.866, 9.166], [8.899, 5.494, 9.412], [8.655, 2.882, 7.25], [9.208, 1.996, 9.698], [6.441, 4.736, 13.004], [4.309, 1.453, 16.2], [2.824, 3.36, 11.134], [2.261, 7.16, 12.249], [7.491, 9.409, 8.61], [9.236, 10.458, 5.524], [0.541, 7.594, 8.041], [9.293, 8.716, 14.098], [6.641, 9.567, 5.495], [3.904, 3.24, 8.702], [10.012, 4.357, 9.072], [6.628, 9.697, 9.954], [6.643, 8.289, 7.81], [3.957, 7.213, 9.746], [9.839, 6.661, 11.956], [5.707, 9.036, 12.314], [7.672, 0.173, 7.601], [6.213, 7.301, 14.234], [0.144, 10.117, 7.808], [0.609, 8.67, 5.64], [5.844, 3.1, 6.939], [0.024, 8.908, 8.889], [0.727, 7.261, 6.441], [7.322, 1.73, 5.415], [6.266, 8.894, 13.842], [1.865, 1.013, 11.752], [2.902, 6.686, 10.827], [1.306, 0.767, 5.883], [0.179, 10.134, 6.178], [5.574, 8.792, 10.729], [0.671, 2.4, 7.856], [0.86, 6.343, 12.391], [3.73, 6.478, 6.707], [7.495, 7.1, 5.681], [4.426, 1.318, 10.533], [7.357, 3.101, 6.321], [3.022, 9.513, 15.801], [2.238, 5.24, 19.211], [7.396, 6.961, 23.157], [1.011, 3.583, 19.396], [7.966, 4.871, 16.062], [8.544, 1.711, 23.585], [7.505, 5.119, 19.389], [8.87, 3.463, 21.772], [7.511, 1.635, 19.779], [0.18, 1.796, 16.148], [3.293, 5.208, 23.582], [0.896, 3.458, 21.579], [0.857, 8.711, 23.537], [6.398, 10.413, 19.42], [8.87, 8.643, 18.363], [8.545, 8.709, 23.585], [6.261, 3.468, 19.449], [6.144, 3.463, 21.572], [8.89, 1.712, 18.254], [3.592, 1.906, 18.216], [1.035, 6.911, 19.392], [7.396, 3.461, 23.158], [3.299, 8.715, 23.581], [6.103, 8.713, 23.526], [4.735, 8.713, 22.052], [1.788, 5.264, 15.956], [9.987, 8.712, 22.063], [3.298, 1.712, 23.581], [10.101, 6.928, 17.929], [3.615, 3.461, 21.764], [10.185, 8.707, 19.93], [7.431, 3.001, 17.739], [2.286, 3.303, 17.554], [3.62, 6.962, 21.772], [5.11, 9.893, 17.486], [4.735, 1.713, 22.051], [7.399, 10.46, 23.158], [0.854, 1.713, 23.54], [9.987, 1.712, 22.064], [2.149, 3.46, 23.162], [1.142, 10.475, 19.51], [7.864, 10.429, 17.89], [8.868, 6.964, 21.767], [6.099, 5.212, 23.529], [2.149, 6.961, 23.162], [6.146, 6.96, 21.57], [0.898, 6.964, 21.578], [7.59, 7.118, 17.848], [3.619, 10.464, 21.765], [4.71, 6.847, 18.002], [2.183, 1.866, 19.701], [2.154, 10.461, 23.163], [0.076, 9.65, 14.454], [6.208, 6.865, 19.412], [10.201, 1.615, 19.825], [9.991, 3.587, 18.035], [10.285, 5.265, 19.956], [0.851, 5.216, 23.53], [2.268, 7.24, 17.519], [8.541, 5.214, 23.581], [4.732, 5.211, 22.054], [3.334, 5.279, 17.356], [6.103, 1.714, 23.525], [4.94, 8.746, 19.854], [2.202, 8.655, 19.707], [8.776, 5.299, 17.867], [7.458, 8.712, 19.791], [8.872, 10.461, 21.772], [0.897, 10.46, 21.582], [6.146, 10.461, 21.572], [3.609, 8.599, 18.254], [9.983, 5.215, 22.057], [6.06, 3.342, 16.019], [7.636, 4.956, 10.295], [4.805, 3.614, 17.99], [4.568, 4.948, 15.693], [7.939, 5.996, 14.421], [4.81, 5.689, 13.822], [0.492, 9.992, 12.124], [2.778, 0.204, 9.989], [1.146, 0.033, 16.121], [1.984, 2.94, 13.647], [4.964, 1.587, 19.731], [1.29, 3.365, 15.51], [0.143, 2.995, 11.717], [5.402, 9.89, 14.775], [10.435, 10.122, 17.825], [5.116, 5.19, 20.023], [1.465, 7.3, 15.264], [8.879, 5.649, 12.694], [9.416, 7.426, 15.05]]}, "structure_after_r2SCAN": {"cell_angstrom": [10.5, 10.5, 29.0], "elements": "O O O O Si O Si O O O O O Si O O Si Si Si O Si Si O O O Si O Si O O Si O O O Si O O O O O Si Si O O Si O O O O O Si Si O O O O O O Si Si O Si O O O Si Si O O Si O O Si O O Hf Hf O O O O O O O O O Hf Hf O Hf O Hf Hf Hf Hf O O Hf O Hf O O O O O O O O Hf Hf O Hf Hf Hf O O O Hf O O O O O O Hf O Hf O O O O O O Hf Hf O O O Hf O O O O Hf Hf Ca O O O In In In In In O O In O O O O Ca O O", "tags": "1011000011011110101110010000111011011111000100010111010000001110010100101121121211222112121112222122121112122222112222212112111112122121111222121111111111111111111", "positions_angstrom": [[4.049, 8.864, 9.938], [8.443, 6.073, 7.956], [7.728, 9.292, 14.017], [5.538, 7.121, 10.288], [9.724, 2.888, 8.438], [2.887, 0.908, 8.142], [4.263, 3.494, 7.11], [10.034, 6.24, 5.946], [0.971, 9.256, 10.117], [2.318, -0.443, 17.741], [4.219, 4.968, 6.443], [9.354, 8.107, 12.385], [4.155, 2.822, 10.261], [5.443, 3.665, 10.802], [2.204, 8.791, 12.4], [7.697, 0.242, 5.967], [1.661, 2.558, 12.004], [8.454, 5.959, 6.323], [7.897, 2.83, 11.769], [4.224, 9.907, 15.799], [6.888, 4.044, 11.402], [3.634, 6.554, 8.305], [2.22, 6.694, 6.14], [3.085, 6.626, 13.539], [1.938, 1.7, 7.056], [7.77, 4.581, 5.733], [6.352, 8.117, 6.227], [4.83, 7.526, 6.082], [9.671, 6.558, 10.327], [9.282, 2.078, 11.292], [9.352, 0.642, 11.995], [3.028, 2.708, 6.354], [8.913, 8.858, 9.165], [8.895, 5.478, 9.39], [8.655, 2.882, 7.25], [9.219, 1.946, 9.658], [6.43, 4.711, 12.878], [3.842, 0.971, 15.916], [2.814, 3.321, 11.119], [2.318, 7.22, 12.24], [7.491, 9.409, 8.61], [9.236, 10.458, 5.524], [0.541, 7.594, 8.041], [9.16, 8.553, 13.971], [6.641, 9.567, 5.495], [3.904, 3.24, 8.702], [10.012, 4.357, 9.072], [6.627, 9.71, 9.943], [6.643, 8.289, 7.81], [3.977, 7.165, 9.741], [9.83, 6.577, 11.924], [5.696, 8.925, 12.234], [7.672, 0.173, 7.601], [6.183, 7.146, 14.14], [0.144, 10.117, 7.808], [0.609, 8.67, 5.64], [5.844, 3.1, 6.939], [0.024, 8.908, 8.889], [0.727, 7.261, 6.441], [7.322, 1.73, 5.415], [6.226, 8.729, 13.748], [1.767, 0.976, 11.589], [2.961, 6.632, 10.856], [1.306, 0.767, 5.883], [0.179, 10.134, 6.178], [5.588, 8.744, 10.654], [0.671, 2.4, 7.856], [0.867, 6.491, 12.434], [3.73, 6.478, 6.707], [7.495, 7.1, 5.681], [4.402, 1.268, 10.515], [7.357, 3.101, 6.321], [2.92, 8.9, 15.653], [1.976, 4.702, 18.93], [7.097, 6.401, 22.789], [0.754, 3.038, 19.064], [7.896, 4.377, 15.742], [8.245, 1.152, 23.216], [7.235, 4.57, 19.066], [8.571, 2.903, 21.404], [7.254, 1.105, 19.395], [-0.105, 1.25, 15.867], [2.994, 4.648, 23.214], [0.597, 2.899, 21.211], [0.558, 8.151, 23.169], [6.166, 9.875, 19.068], [8.63, 8.091, 17.949], [8.246, 8.15, 23.217], [6.01, 2.923, 19.094], [5.846, 2.904, 21.204], [8.637, 1.18, 17.85], [3.329, 1.386, 17.953], [0.791, 6.382, 19.051], [7.097, 2.901, 22.79], [3.0, 8.155, 23.213], [5.804, 8.153, 23.158], [4.436, 8.153, 21.683], [1.594, 4.764, 15.736], [9.688, 8.152, 21.694], [3.0, 1.152, 23.213], [9.891, 6.372, 17.554], [3.316, 2.901, 21.396], [9.904, 8.147, 19.56], [7.184, 2.48, 17.365], [2.025, 2.781, 17.297], [3.321, 6.402, 21.404], [4.879, 9.535, 17.287], [4.436, 1.153, 21.683], [7.1, 9.9, 22.79], [0.556, 1.153, 23.171], [9.688, 1.152, 21.696], [1.85, 2.9, 22.794], [0.845, 9.919, 19.178], [7.644, 9.888, 17.516], [8.569, 6.405, 21.398], [5.8, 4.652, 23.161], [1.85, 6.401, 22.794], [5.847, 6.4, 21.202], [0.599, 6.404, 21.21], [7.357, 6.541, 17.492], [3.32, 9.904, 21.397], [4.487, 6.371, 17.643], [1.902, 1.316, 19.41], [1.855, 9.901, 22.795], [0.042, 9.363, 14.225], [5.962, 6.323, 19.053], [9.911, 1.048, 19.442], [9.77, 3.036, 17.666], [9.983, 4.72, 19.569], [0.552, 4.656, 23.162], [2.035, 6.708, 17.268], [8.242, 4.654, 23.213], [4.434, 4.651, 21.685], [3.137, 4.766, 17.094], [5.804, 1.154, 23.157], [4.685, 8.198, 19.515], [1.948, 8.133, 19.384], [8.578, 4.756, 17.603], [7.206, 8.162, 19.387], [8.573, 9.901, 21.404], [0.598, 9.9, 21.214], [5.848, 9.901, 21.204], [3.359, 8.097, 17.934], [9.684, 4.655, 21.689], [5.828, 2.881, 15.666], [7.615, 4.942, 10.241], [4.559, 3.065, 17.632], [4.418, 4.558, 15.443], [7.851, 5.753, 14.304], [4.739, 5.566, 13.726], [0.472, 9.92, 12.092], [2.776, 0.125, 9.956], [1.06, -0.409, 15.909], [1.918, 2.724, 13.579], [4.706, 1.075, 19.431], [0.948, 2.891, 15.356], [0.111, 2.988, 11.654], [5.291, 9.675, 14.638], [10.231, 9.509, 17.454], [4.822, 4.647, 19.633], [1.173, 6.77, 15.113], [9.018, 5.461, 12.685], [9.21, 7.292, 14.974]]}, "run_times": ["melt and quench of 2 cells with the learned potential PET-MAD, 64 runs (163 atoms): 2,152 to 5,158 s each on 4 vCPUs (AMD EPYC, Intel Xeon).", "r²SCAN relaxation, 127 runs (163 atoms): 127 to 1,056 s each on 16 vCPUs (AMD EPYC, Intel Xeon).", "HSE06 single point, 4 runs (163 atoms): 449 to 488 s each on 16 vCPUs (AMD EPYC)."]}